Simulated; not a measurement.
{"formula": "NiMnS3", "space_group": "R-3", "property": "plasma frequency and Fermi velocity", "method": {"name": "r²SCAN", "program": "The DFT code and BoltzTraP2 26.3.1", "known_error": "In our tests on 28 metals, its plasma frequencies missed the measured ones by 13% in the median and were mostly too high, most of all in the magnets Fe and FeSn, at 1.7 and 2.6 times the measured."}, "notes": ["BoltzTraP2 interpolated the bands from 604 irreducible k-points. The sums over the Fermi surface are at 300 K, without spin–orbit coupling. The plasma frequency is Drude's, unscreened. All electrons are taken to have one mean free path λ, which isn't calculated. Correlations that make electrons heavier are left out.", "These are the figures of the magnetic order that is given, and can change much with that order.", "The remaining notes are on the crystal's structure and ground state.", "r²SCAN can give a metal moments that are too large, or that the real one lacks, and can choose the wrong order."], "caution": "Some of these results are doubtful; see the notes after them.", "values": {"plasma_frequency_eV": 0.28, "rms_fermi_velocity_1e5_m_per_s": 1.38, "resistivity_times_mean_free_path_1e-16_ohm_m2": 998, "lowest_plasma_frequency_eV": 0.27, "highest_plasma_frequency_eV": 0.28, "resistivity_times_mean_free_path_along_best_axis_1e-16_ohm_m2": 985, "resistivity_times_mean_free_path_along_worst_axis_1e-16_ohm_m2": null, "spin_polarisation_of_current_percent": 9}, "structure": {"cell": {"a": 5.868, "c": 15.9}, "sites": [["Ni", "6c", 0, 0, 0.1483], ["Mn", "6c", 0, 0, 0.3447], ["S", "18f", -0.0077, 0.3054, 0.7495]], "relaxed_in": "r²SCAN", "starting_structure": "a calculated one from the Alexandria database"}, "ground_state": {"method": "r²SCAN", "program": "dft", "energy_above_hull_meV_per_atom": 75, "magnetic_order": "ferrimagnetic"}, "notes_on_the_results": {"notes": ["The plasma frequency is 0.27 eV in the ab plane and 0.28 along c, with a root mean square of 0.28.", "The resistivity times λ is 1000 × 10⁻¹⁶ Ω m² in the ab plane and 985 along c, with a harmonic mean of 998. A product of over 999 isn't given as a value, since it is only rough, and the k-mesh's noise can make it far too low.", "The mean plasma frequency is 0.20 eV for the majority spin and 0.19 eV for the minority spin, which add in squares. In these sums the two spins have 0.01 and 0.01 states per eV and atom, with root-mean-square velocities of 1.30 and 1.49 × 10⁵ m/s. With one relaxation time, the current's spin polarisation is 9%, in favour of the majority spin.", "In this method it has few carriers, whose number rests on a slight overlap of the bands, so these figures are only rough.", "The remaining notes are on the crystal's structure and ground state.", "The ground state's bands, in r²SCAN, touch or overlap only slightly, and that functional can close a real gap."]}, "run_times": {"this_property": ["r²SCAN single point with band energies, 5 runs (10 atoms, 784 k-points, spin-polarised): from 20 s (bands at 604 k-points) to 41 s (bands at 320 k-points) on 16 vCPUs, summing to 2.5 min.", "BoltzTraP2, band interpolation and Boltzmann transport, 3 runs (10 atoms): from 3 s (6 bands, 78 irreducible k-points) to 4 s (7 bands, 604 irreducible k-points) on 4 vCPUs, summing to 11 s.", "Together these used 40 vCPU-minutes."]}}